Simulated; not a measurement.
{"material": "amorphous SiO₂/largely crystalline HfO₂ with an oxide layer of 75% Yb and 25% Be", "family": "dipole layers between amorphous silica and largely crystalline hafnia", "design": {"dopant": "Be", "codopant": "Yb", "share": 75}, "added_cations_1e14_per_cm2": {"Be": 1.81, "Yb": 5.44}, "method": "Learned potentials made this structure. NEP89 quenched the two films, and PET-MAD relaxed them, and then, with every mass set to 25 u, melted the middle of the stack at 5000 K, held it at 3200 K for 4.5 ps, cooled it to 1400 K in 9 ps and then to 100 K, and relaxed it. r²SCAN in VASP at 420 eV (PAW, Γ point, dipole correction) then relaxed it for up to 12 steps, towards 0.12 eV/Å. Atoms tagged 0 stayed where the potentials put them, and those tagged 2 moved as one body. A threshold shift is the vacuum step of a blank, which is the same stack with a layer of HfO₂, less this stack's. The learned potential is poor for open 4f shells, so it melted Lu in place of Yb, and only the DFT relaxation tells the two apart. There Yb is trivalent, with its 4f electrons held in the core, so their levels are left out of the gap. Our DFT code has no PAW file of Eu, Gd or Yb with 4f in the core, so VASP calculated these cells. The undoped ones are our DFT code's.", "check_against_measurements": "This method missed its check: for six elements, differences between mean shifts were 0.32 V off, where 0.25 was allowed and predicting no change gives 0.44. That supports a large change's direction, and not its size. The other quantities are unchecked. No measured shift was compared for Be. No measured shift was compared for Yb.", "limits": "There is no silicon channel, gate metal or fixed charge, and the layer was put at the interface by hand. The potentials have no explicit long-range electrostatics. PET-MAD's energies favour large dipoles more than r²SCAN's do, so it probably exaggerates differences between layers. The slab's free faces can set its gap. The melt's height is fixed by an assumed volume for each oxide, which the added thickness mostly repeats.", "note": "This is one small glass. Its step scatters from glass to glass by 0.6 to 1.2 V, depending on the layer, so only the mean of many is a prediction. A state's shares are of its weight inside VASP's PAW spheres, and another division would give other shares.", "zero_of_the_shifts": "The blank only adds HfO₂ to HfO₂, which should shift nothing, yet its vacuum step lies 0.26 ± 0.05 V from that of the stack with no layer, for an unknown cause. So the zero of these shifts is unsure by about that much, and those from the blank were mostly more negative than the measured ones.", "threshold_shift_of_all_cells_V": {"mean": -0.31, "standard_error": 0.082, "cells": 125, "mean_from_the_stack_with_no_layer": -0.051}, "r2SCAN": {"vacuum_step_hafnia_less_silica_eV": -0.622, "slab_gap_eV": 3.509, "highest_filled_state_shares": {"O": 0.89, "Si": 0.0, "Hf": 0.0, "Yb": 0.09, "Be": 0.01}, "lowest_empty_state_shares": {"O": 0.14, "Si": 0.0, "Hf": 0.86, "Yb": 0.0, "Be": 0.0}, "threshold_shift_V": -0.377, "largest_force_left_eV_per_angstrom": 0.149, "dopants": {"Be": {"effective_coordination_number": 2.83, "oxygen_bond_angstrom": 1.544, "share_of_its_oxygens_on_Si": 0.33, "share_of_its_oxygens_on_Hf": 0.5}, "Yb": {"effective_coordination_number": 4.72, "oxygen_bond_angstrom": 2.186, "share_of_its_oxygens_on_Si": 0.43, "share_of_its_oxygens_on_Hf": 0.61}}, "Si_O_Si_bridges": 41, "oxygens_on_one_Si": 13, "O_O_bonds": 0}, "structure_from_the_learned_potentials": {"cell_angstrom": [10.5, 10.5, 29.0], "elements": "O O Si Si Si Si O Si O O O Si O O O O O O O O Si Si Si Si O O O O O O O Si O O O O O O Si O Si O O O Si Si Si Si O O Si Si Si O O O Si O O O O O O Si Si Si O O O O O O Hf O O O Hf O Hf O O Hf Hf O Hf O O O O Hf O Hf Hf O O O O O O O O O O O O O O O O Hf O O Hf Hf O Hf O O O O Hf Hf Hf O Hf Hf Hf Hf O O O O O O Hf O O O O Hf Hf O O Hf O O O O Yb Be Yb Yb O Yb Yb O O O O O Be Yb O", "tags": "0100001111100111010100100100001000100110110110111110111110110001001100001121112222212221222111221122212121111112122221121212122112112221121121211111111111111111111", "positions_angstrom": [[1.488, 1.186, 7.107], [9.581, 6.001, 15.36], [5.208, 3.607, 6.451], [2.001, 6.512, 8.672], [0.108, 1.765, 7.801], [2.524, 10.424, 6.881], [3.383, 1.426, 9.899], [5.05, 5.29, 14.794], [3.849, 9.308, 15.668], [3.886, 1.772, 13.534], [3.628, 4.144, 12.462], [10.142, 4.735, 8.101], [2.964, 9.984, 8.4], [9.771, 9.106, 10.632], [4.719, 9.526, 10.308], [5.638, 5.523, 13.134], [0.076, 7.246, 5.307], [10.241, 10.494, 12.994], [6.92, 10.474, 6.319], [7.922, 0.651, 14.088], [5.449, 0.636, 6.653], [6.545, 5.991, 6.592], [6.953, 6.584, 12.667], [3.738, 6.014, 6.316], [5.057, 3.62, 8.067], [6.945, 4.382, 10.07], [7.717, 6.801, 5.837], [5.443, 2.107, 5.974], [2.614, 6.814, 5.483], [1.752, 9.341, 5.949], [1.961, 7.09, 10.154], [5.653, 4.68, 9.131], [9.348, 0.839, 7.292], [1.266, 7.563, 7.676], [7.261, 9.428, 10.962], [9.539, 5.99, 7.281], [3.376, 6.123, 7.901], [6.041, 7.345, 11.538], [8.111, 5.537, 10.25], [9.103, 8.836, 6.422], [5.766, 9.011, 11.463], [0.564, 1.858, 9.37], [10.342, 3.314, 7.321], [1.854, 2.543, 11.562], [4.29, 5.419, 11.879], [9.23, 7.217, 6.236], [0.977, 2.655, 15.234], [9.316, 1.257, 13.647], [4.609, 5.215, 10.276], [9.358, 4.682, 9.587], [1.814, 1.44, 10.395], [4.172, 0.146, 9.278], [1.857, 7.02, 11.785], [8.108, 5.688, 11.896], [0.96, 5.87, 12.484], [1.223, 8.402, 12.346], [0.342, 9.646, 11.762], [7.96, 9.428, 8.516], [5.352, 9.501, 12.882], [9.34, 2.45, 12.56], [6.523, 4.466, 6.025], [3.907, 4.44, 5.888], [3.986, 0.092, 6.134], [8.331, 8.757, 9.964], [1.427, 7.761, 6.059], [8.323, 10.082, 7.09], [8.244, 7.109, 9.776], [3.435, 6.769, 12.146], [5.176, 6.732, 6.126], [1.083, 5.178, 8.712], [6.45, 5.825, 8.243], [5.37, 0.556, 8.273], [7.359, 1.85, 19.512], [0.276, 2.959, 18.032], [7.461, 4.228, 21.87], [2.221, 8.159, 19.392], [5.7, 9.868, 17.744], [9.223, 5.574, 20.041], [7.462, 8.009, 23.249], [0.467, 6.763, 21.668], [3.962, 4.234, 21.88], [5.712, 5.345, 22.154], [3.96, 8.012, 23.255], [1.915, 7.613, 16.204], [5.712, 0.101, 22.162], [0.462, 4.233, 21.88], [9.212, 1.463, 23.642], [9.156, 2.858, 19.887], [2.211, 1.468, 23.649], [3.962, 2.764, 23.273], [5.712, 1.465, 23.64], [0.584, 6.902, 19.578], [7.616, 6.946, 19.524], [5.574, 2.913, 19.586], [2.212, 9.16, 23.686], [2.212, 3.913, 23.693], [1.065, 3.633, 13.925], [7.546, 0.546, 17.989], [9.208, 3.909, 23.691], [0.465, 9.487, 21.87], [3.954, 1.515, 21.686], [9.5, 8.069, 19.451], [2.21, 6.718, 23.633], [5.481, 0.833, 16.335], [7.46, 1.511, 21.684], [0.483, 5.568, 18.106], [1.972, 1.422, 15.662], [5.758, 5.902, 19.828], [7.135, 8.689, 18.847], [8.074, 7.142, 15.908], [10.073, 1.837, 15.039], [3.95, 6.763, 21.669], [9.018, 9.661, 18.228], [0.464, 8.01, 23.254], [5.714, 9.156, 23.681], [2.212, 0.106, 22.167], [7.462, 9.483, 21.863], [4.608, 8.043, 18.116], [1.572, 3.936, 16.176], [3.96, 9.488, 21.87], [0.382, 1.551, 19.534], [0.462, 2.764, 23.274], [3.909, 1.667, 19.473], [9.213, 6.713, 23.621], [2.079, 4.131, 18.194], [9.212, 5.344, 22.153], [2.211, 5.35, 22.158], [3.894, 6.775, 19.489], [5.601, 0.365, 19.849], [5.715, 3.91, 23.692], [9.257, 8.581, 16.59], [2.251, 5.55, 20.014], [5.71, 6.716, 23.62], [0.464, 1.515, 21.687], [7.462, 2.762, 23.27], [3.468, 10.455, 18.139], [9.208, 0.332, 20.044], [9.21, 9.154, 23.679], [3.543, 5.897, 14.837], [9.25, 4.267, 18.418], [9.213, 0.1, 22.163], [2.15, 0.306, 20.134], [7.46, 6.757, 21.666], [3.91, 7.462, 16.231], [1.439, 10.485, 10.926], [2.152, 2.781, 19.718], [6.572, 8.839, 16.231], [3.681, 5.598, 17.848], [6.205, 10.19, 14.628], [3.224, 2.684, 12.58], [0.236, 3.837, 12.034], [1.107, 5.78, 14.949], [5.263, 3.874, 15.503], [1.89, 9.893, 16.417], [5.596, 4.248, 17.813], [5.85, 6.318, 15.771], [7.532, 3.337, 17.974], [7.517, 7.384, 13.894], [0.432, 0.024, 18.041], [3.779, 2.916, 17.746], [2.573, 9.682, 19.203], [4.052, 2.085, 15.521], [7.886, 6.007, 17.76]]}, "structure_after_r2SCAN": {"cell_angstrom": [10.5, 10.5, 29.0], "elements": "O O Si Si Si Si O Si O O O Si O O O O O O O O Si Si Si Si O O O O O O O Si O O O O O O Si O Si O O O Si Si Si Si O O Si Si Si O O O Si O O O O O O Si Si Si O O O O O O Hf O O O Hf O Hf O O Hf Hf O Hf O O O O Hf O Hf Hf O O O O O O O O O O O O O O O O Hf O O Hf Hf O Hf O O O O Hf Hf Hf O Hf Hf Hf Hf O O O O O O Hf O O O O Hf Hf O O Hf O O O O Yb Be Yb Yb O Yb Yb O O O O O Be Yb O", "tags": "0100001111100111010100100100001000100110110110111110111110110001001100001121112222212221222111221122212121111112122221121212122112112221121121211111111111111111111", "positions_angstrom": [[1.488, 1.186, 7.107], [9.324, 5.889, 15.175], [5.208, 3.607, 6.451], [2.001, 6.512, 8.672], [0.108, 1.765, 7.801], [2.524, 10.424, 6.881], [3.374, 1.408, 9.917], [4.876, 5.204, 14.656], [3.586, 9.243, 15.43], [3.838, 1.661, 13.415], [3.572, 4.078, 12.423], [10.142, 4.735, 8.101], [2.964, 9.984, 8.4], [9.762, 9.086, 10.59], [4.715, 9.466, 10.222], [5.557, 5.452, 13.029], [0.076, 7.246, 5.307], [10.14, 10.43, 12.961], [6.92, 10.474, 6.319], [7.696, 0.603, 13.787], [5.449, 0.636, 6.653], [6.545, 5.991, 6.592], [6.864, 6.506, 12.562], [3.738, 6.014, 6.316], [5.057, 3.62, 8.067], [6.94, 4.363, 10.049], [7.717, 6.801, 5.837], [5.443, 2.107, 5.974], [2.614, 6.814, 5.483], [1.752, 9.341, 5.949], [1.931, 7.127, 10.128], [5.653, 4.68, 9.131], [9.348, 0.839, 7.292], [1.266, 7.563, 7.676], [7.226, 9.326, 10.96], [9.539, 5.99, 7.281], [3.376, 6.123, 7.901], [5.992, 7.21, 11.365], [8.1, 5.527, 10.216], [9.103, 8.836, 6.422], [5.713, 8.873, 11.368], [0.557, 1.849, 9.368], [10.342, 3.314, 7.321], [1.804, 2.528, 11.533], [4.218, 5.357, 11.824], [9.23, 7.217, 6.236], [0.709, 2.598, 15.041], [9.12, 1.202, 13.444], [4.553, 5.152, 10.232], [9.349, 4.658, 9.57], [1.797, 1.407, 10.395], [4.172, 0.146, 9.278], [1.803, 6.991, 11.751], [8.087, 5.648, 11.857], [0.876, 5.82, 12.36], [1.172, 8.365, 12.34], [0.303, 9.612, 11.743], [7.96, 9.428, 8.516], [5.195, 9.26, 12.781], [9.237, 2.324, 12.284], [6.523, 4.466, 6.025], [3.907, 4.44, 5.888], [3.986, 0.092, 6.134], [8.32, 8.728, 9.948], [1.427, 7.761, 6.059], [8.323, 10.082, 7.09], [8.273, 7.084, 9.726], [3.381, 6.718, 12.083], [5.176, 6.732, 6.126], [1.083, 5.178, 8.712], [6.45, 5.825, 8.243], [5.37, 0.556, 8.273], [7.099, 1.748, 19.246], [0.025, 2.851, 17.776], [7.173, 4.114, 21.577], [1.909, 8.056, 19.089], [5.437, 9.773, 17.529], [8.946, 5.456, 19.769], [7.174, 7.895, 22.956], [0.178, 6.649, 21.374], [3.673, 4.12, 21.586], [5.424, 5.231, 21.86], [3.672, 7.898, 22.962], [1.699, 7.507, 15.93], [5.424, -0.013, 21.868], [0.174, 4.119, 21.586], [8.923, 1.35, 23.348], [8.898, 2.743, 19.612], [1.922, 1.354, 23.356], [3.673, 2.65, 22.98], [5.424, 1.352, 23.346], [0.298, 6.788, 19.305], [7.351, 6.836, 19.263], [5.304, 2.77, 19.343], [1.924, 9.047, 23.393], [1.923, 3.799, 23.399], [0.811, 3.592, 13.749], [7.294, 0.438, 17.756], [8.92, 3.795, 23.398], [0.176, 9.373, 21.576], [3.666, 1.401, 21.393], [9.217, 7.945, 19.19], [1.922, 6.604, 23.339], [5.208, 0.779, 16.192], [7.172, 1.397, 21.391], [0.205, 5.459, 17.841], [1.696, 1.339, 15.393], [5.468, 5.788, 19.529], [6.869, 8.57, 18.589], [7.849, 7.067, 15.734], [9.769, 1.846, 14.858], [3.661, 6.649, 21.376], [8.749, 9.556, 18.006], [0.175, 7.897, 22.961], [5.426, 9.042, 23.388], [1.924, -0.008, 21.874], [7.174, 9.369, 21.57], [4.328, 7.972, 17.876], [1.355, 3.851, 15.976], [3.672, 9.374, 21.576], [0.116, 1.443, 19.263], [0.173, 2.65, 22.98], [3.621, 1.544, 19.213], [8.925, 6.6, 23.328], [1.814, 4.035, 17.993], [8.923, 5.23, 21.86], [1.923, 5.237, 21.865], [3.6, 6.694, 19.21], [5.308, 0.233, 19.58], [5.426, 3.796, 23.399], [9.034, 8.5, 16.367], [1.962, 5.452, 19.741], [5.422, 6.602, 23.326], [0.175, 1.402, 21.393], [7.173, 2.648, 22.976], [3.15, 10.378, 17.862], [8.939, 0.227, 19.777], [8.922, 9.04, 23.386], [3.37, 5.807, 14.643], [8.983, 4.152, 18.156], [8.925, -0.014, 21.869], [1.862, 0.196, 19.865], [7.172, 6.643, 21.372], [3.704, 7.402, 15.985], [1.413, 10.46, 10.93], [1.87, 2.668, 19.48], [6.314, 8.802, 15.996], [3.395, 5.52, 17.601], [5.947, 10.229, 14.434], [3.171, 2.621, 12.504], [0.096, 3.777, 11.841], [0.868, 5.716, 14.79], [5.054, 3.791, 15.372], [1.625, 9.794, 16.131], [5.344, 4.183, 17.673], [5.647, 6.265, 15.616], [7.261, 3.24, 17.751], [7.367, 7.372, 13.76], [0.179, -0.1, 17.804], [3.498, 2.852, 17.555], [2.218, 9.59, 18.888], [3.784, 2.042, 15.417], [7.635, 5.893, 17.526]]}, "run_times": ["melt and quench of 2 cells with the learned potential PET-MAD, 64 runs (163 atoms): 3,358 to 9,322 s each on 4 vCPUs (AMD EPYC).", "r²SCAN relaxation in VASP, 128 runs (163 atoms): 1,114 to 22,033 s each on 16 vCPUs (AMD EPYC, Intel Xeon).", "HSE06 single point in VASP, 4 runs (163 atoms): 1,211 to 2,397 s each on 16 vCPUs (AMD EPYC, Intel Xeon)."]}